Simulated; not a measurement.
{"formula": "Ir3Si4", "space_group": "Pnma", "property": "surface energy and work function", "of": {"face": "(0 1 1)", "termination": "Si, with Si at 0.80 Å beneath it as cut"}, "method": {"name": "r²SCAN on a slab", "program": "dft", "known_error": "In our r²SCAN tests, work functions were 0.2 eV too low on average and up to 0.7 (37 faces of 16 crystals), and five elements' mean surface energies within 21% of measurement; compounds' are untested."}, "notes": ["The surface stress is rough: in our test on one face of a metal, it went from 0.8 to 1.9 N/m with the mesh and the thickness.", "The cut isn't flat, but goes round some atoms.", "The cut breaks 18.4 Ir–Si (2.31 to 2.69 Å), 7.7 Si–Si (2.61 to 2.66 Å) and 3.1 Ir–Ir (2.94 Å) bonds per nm², for the two new faces together.", "The slab is bare and stoichiometric. A learned potential (PET-OMat) chose its cut and starting positions, from which r²SCAN relaxed it. A reconstruction may have been missed, and no other thickness was tried.", "The values leave out spin–orbit coupling."], "values": {"surface_energy_J_per_m2": 1.57, "work_function_eV": 4.81, "tensile_surface_stress_averaged_over_directions_N_per_m": 0.5, "outer_atoms_move_out_from_slab_middle_A": {"Si": -0.25}}, "structure": {"cell": {"a": 18.9, "b": 3.7, "c": 5.809}, "sites": [["Ir", "4c", 0.0314, 0.25, 0.1964], ["Ir", "4c", 0.1763, 0.25, 0.0012], ["Ir", "4c", 0.3262, 0.25, 0.107], ["Si", "4c", 0.1436, 0.25, 0.3884], ["Si", "4c", 0.27, 0.25, 0.7175], ["Si", "4c", 0.4092, 0.25, 0.4226], ["Si", "4c", 0.4503, 0.25, 0.9738]], "relaxed_in": "r²SCAN", "starting_structure": "a calculated one from the Materials Project", "slab": {"atoms": 112, "thickness_A": 12.5, "surface_cell": {"a": 6.89, "b": 18.9, "gamma": 90.0}}}, "ground_state": {"method": "r²SCAN", "program": "dft", "energy_above_hull_meV_per_atom": 0, "magnetic_order": "none"}, "run_times": {"this_property": ["The learned potential PET-OMat, first guess at the structure, which DFT may not use (28 atoms): 11 s on 4 vCPUs (AMD EPYC).", "The learned potential PET-OMat, screening and relaxations of candidate slabs, 4 runs: from 73 s (at most 112 atoms, 1 face) to 4.9 min (at most 112 atoms, 12 faces) on 16 vCPUs (AMD EPYC), summing to 10 min.", "r²SCAN relaxation in a fixed cell, 5 runs (cell with vacuum): from 54 s (28 atoms, 70 k-points, 5 steps) to 2.1 min (56 atoms, 36 k-points, 6 steps) on 16 vCPUs (AMD EPYC), summing to 7.6 min.", "r²SCAN single point, 7 runs: from 41 s (28 atoms, 540 k-points) to 2.3 min (56 atoms, 64 k-points, cell with vacuum) on 16 vCPUs, summing to 9.0 min.", "r²SCAN single point, 2 runs (28 atoms): 1.9 min (504 k-points) and 5.4 min (600 k-points) on 4 vCPUs.", "Together these used 7.6 vCPU-hours.", "These runs were for 5 cuts of its faces together."]}}